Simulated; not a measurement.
{"formula": "Sc6GaAs2S3", "space_group": "C2/m", "property": "orbital make-up of the electronic states", "method": {"name": "r²SCAN, with Löwdin's projections of the states", "program": "our DFT code", "known_error": "In our tests on 61 crystals, our DFT code and VASP agreed within 0.05 eV on a centre and 1 point on a share nine times in ten, but another choice of orbitals often changes a share by 10 to 60% of itself, and typically moves a centre by 0.1 eV, or by 0.3 for an early metal's d and 0.7 for a metal's p."}, "notes": ["Our DFT code projects the states on free atoms' orbitals, made orthogonal by Löwdin's method, and our own script averages over energy, so counts and shares are approximate.", "A shell's centre is the mean energy of the middle 80% of its filled states, over all its element's atoms, and its marks are the means around their 10% and 90% points. Its count includes its share of the bonds, so a formally empty shell has one too.", "Energies are from the Fermi level, and states are counted down to −17 eV. A shell may have gaps between its marks, so its centre is a mean and needn't be a level. Weight in a distant band can pull a mark far out, and the centre too.", "Densities of states are of both spins, and are converged to about 5%, except beside narrow peaks and in dips. Those at the Fermi level are averaged over about 0.1 eV, so beside a steep edge they take in its tail.", "The rest of the states lies in shells that aren't named, such as most elements' outer s, or in no orbital, as between the atoms. Most metals' empty p shells aren't projected on, so their neighbours' counts and shares take in part of that weight.", "The d shell of Sc is wide enough to take in part of the neighbours' states, so its weight in the filled states and at the Fermi level can be too high."], "values": {"filled_shells": {"Sc 3d": {"electrons_per_atom": 1.9, "centre_eV": -3.01, "lower_mark_eV": null, "upper_mark_eV": -0.5}, "Ga 4s": {"electrons_per_atom": 1.3, "centre_eV": -6.27, "lower_mark_eV": -7.3, "upper_mark_eV": -4.6}, "Ga 4p": {"electrons_per_atom": 2.6, "centre_eV": -1.5, "lower_mark_eV": -4.9, "upper_mark_eV": -0.5}, "As 4s": {"electrons_per_atom": 1.6, "centre_eV": -11.48, "lower_mark_eV": -11.9, "upper_mark_eV": -10.4}, "As 4p": {"electrons_per_atom": 4.0, "centre_eV": -3.3, "lower_mark_eV": -5.1, "upper_mark_eV": -2.1}, "S 3p": {"electrons_per_atom": 4.8, "centre_eV": -5.16, "lower_mark_eV": -6.3, "upper_mark_eV": -3.9}}, "states_at_the_fermi_level_per_eV_per_atom": 0.28, "mean_states_per_eV_per_atom_in_ranges_from_the_fermi_level": {"−1.5 to 0 eV": 0.36, "−0.3 to 0 eV": 0.26, "0 to 0.3 eV": 0.35, "0 to 1.5 eV": 0.63}, "shares_at_the_fermi_level_percent": {"Sc 3d": 76, "Ga 4p": 10, "S 3p": 4, "As 4p": 4, "the rest": 5}, "states_at_the_fermi_level_per_eV_per_atom_of_its_element": {"Sc 3d": 0.43, "Ga 4s": 0.003, "Ga 4p": 0.34, "As 4s": 0.002, "As 4p": 0.069, "S 3p": 0.047}}, "structure": {"cell": {"a": 16.587, "b": 3.739, "c": 7.666, "beta": 103.7}, "sites": [["Sc", "4i", 0.1659, 0, 0.0809], ["Sc", "4i", 0.1681, 0, 0.5828], ["Sc", "4i", 0.4984, 0, 0.2546], ["Ga", "2a", 0, 0, 0], ["As", "4i", 0.3339, 0, 0.667], ["S", "2c", 0, 0, 0.5], ["S", "4i", 0.3314, 0, 0.1683]], "relaxed_in": "r²SCAN", "starting_structure": "a calculated one from the Alexandria database"}, "ground_state": {"method": "r²SCAN", "program": "our DFT code", "energy_above_hull_meV_per_atom": 43, "magnetic_order": "none"}, "notes_on_the_results": {"notes": ["Part of Sc 3d lies far down, among the s bands, which pull its lower mark down to −8.1 eV, so that isn't given as a value.", "Within 1.5 eV of the Fermi level the density of states, per eV and atom and averaged over about 0.1 eV, is highest (1.15) at the upper end of that range. Within 1.5 eV of the Fermi level it is lowest (0.19) at the lower end of that range."]}, "run_times": {"this_property": ["Our DFT code, r²SCAN single point with density of states (12 atoms, 500 k-points, 2,916-point k-mesh for the density of states): 71 s on 16 vCPUs (AMD EPYC)."]}}